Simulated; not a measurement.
{"formula": "KPb", "space_group": "I4_1/acd", "property": "relaxed structure and formation energy", "method": {"name": "r²SCAN", "program": "our DFT code", "known_error": "On alloys and other crystals with few anions or none in our tests, it missed measured formation enthalpies by 0.05 eV per atom and volumes by 1.5% on average. Its competing phases and elements may have used any of our builds. Put on one zero, their energies agreed within 0.13 meV per atom in nine of ten, but about one magnetic run in fifty ended in another state."}, "notes": ["A learned potential took the relaxation's first steps, and DFT finished it. No distortion of lower symmetry was looked for, except any that an order of spins or orbitals brings, so the crystal may be unstable against one.", "The values with spin–orbit coupling rest on a further run, with no atom moved. All the others leave it out. In our tests on six compounds, our DFT code and VASP differed by 0.01 eV per atom on average in the coupling's effect on the formation energy.", "The hull is built from a list of measured and predicted phases of these elements, in the same method. Most of those were relaxed by a learned potential and then loosely by DFT, which in a few left the potential's cell as it was.", "Without spin–orbit coupling, which lowers free atoms of Tl, Pb, Bi and Po, the cohesive energy is too high.", "A label such as K1 counts that element's sites, in the structure's order.", "The formation energy is relative to bcc K and fcc Pb.", "Our list of phases has no other structure of this formula, so none was compared."], "caution": "Some of these results are doubtful; see the notes after them.", "structure": {"origin_choice": 2, "cell": {"a": 11.614, "c": 19.024}, "sites": [["K", "16e", 0.1315, 0, 0.25], ["K", "16f", 0.1234, 0.3734, 0.125], ["Pb", "32g", 0.063, 0.1317, 0.4332]], "relaxed_in": "r²SCAN", "before_relaxation": {"source": "a measured one from the Crystallography Open Database", "space_group": "I4_1/acd", "origin_choice": 2, "cell": {"a": 11.532, "c": 18.868}, "sites": [["K", "16e", 0.1311, 0, 0.25], ["K", "16f", 0.1217, 0.3717, 0.125], ["Pb", "32g", 0.0614, 0.1304, 0.4334]]}}, "values": {"formation_energy_eV_per_atom": -0.368, "energy_above_hull_meV_per_atom": 0, "cohesive_energy_eV_per_atom": 2.2, "band_gap_eV": 0.71, "gap_is_direct": false, "least_direct_gap_eV": 0.91, "density_g_per_cm3": 5.1, "volume_Å3_per_atom": 40.1, "magnetic_order": "none", "formation_energy_with_spin_orbit_eV_per_atom": -0.391, "band_gap_with_spin_orbit_eV": 0.69, "least_direct_gap_with_spin_orbit_eV": 0.82, "dimensions_of_bonding": 3, "is_polar": false, "nearest_neighbours_Å": {"Pb–Pb": 3.11, "K–Pb": 3.72}, "neighbours": {"K1": "8 Pb (4 at 3.84, 2 at 3.85 and 2 at 3.89 Å) and 4 K (2 at 3.99 and 2 at 4.07 Å)", "K2": "6 Pb (2 at 3.72, 2 at 3.81 and 2 at 3.86 Å) and 5 K (2 at 3.99, 1 at 4.05 and 2 at 4.07 Å)", "Pb": "3 Pb (1 at 3.11 and 2 at 3.12 Å) and 7 K at 3.72 to 3.89 Å"}, "lowest_mixture_of_other_formulas": [{"formula": "KPb2", "space_group": "P6_3/mmc", "share_of_atoms": 0.562, "formation_energy_eV_per_atom": -0.271, "structure_is_from": "the Materials Project"}, {"formula": "K5Pb2", "space_group": "R-3m", "share_of_atoms": 0.438, "formation_energy_eV_per_atom": -0.179, "structure_is_from": "Alexandria"}], "energy_above_that_mixture_meV_per_atom": -138}, "measured": ["Measured at an unlisted temperature: a = 11.532 Å and c = 18.868 Å (Zeitschrift für Naturforschung B 50, 802, 1995; COD 7222816). The relaxed volume is 2.3% larger. In the measured cell, the relaxed fractional coordinates put every atom within 0.03 Å of its measured place.", "Measured: volume 39.21 Å³/atom (diffraction)."], "notes_on_the_results": {"notes": ["The relaxed crystal is itself among the listed phases, one from the Materials Project, and the Materials Project or the COD lists a sample in its space group.", "No moments survive from a start with parallel spins.", "The band gap is indirect, from Γ to a point near k = (0.47, 0.47, 0). The least direct gap lies at Γ. Here k is in the reciprocal axes of the conventional cell.", "Spin–orbit coupling narrows the gap in r²SCAN little, if at all. In our tests on such compounds of Pb, Bi or Po, that gap was typically 20 to 30% narrower than HSE06's, which may itself be too wide."]}, "run_times": {"relaxation_and_ground_state": ["The learned potential PET-MAD, first guess at the structure, which DFT may not use (32 atoms): 9 s on 4 vCPUs (Intel Xeon).", "Our DFT code, r²SCAN single point, 2 runs (32 atoms): 22 s (16 k-points) and 34 s (2×2×2 k-mesh, spin-polarised) on 4 vCPUs (AMD EPYC).", "Our DFT code, r²SCAN relaxation, 2 runs (32 atoms): 17 s (16 k-points, 5 steps) and 21 s (32 k-points, 4 steps) on 16 vCPUs (AMD EPYC).", "Our DFT code, r²SCAN single point with band energies, 3 runs (32 atoms, 16 k-points): from 16 s (bands at 10 k-points) to 31 s (bands at 37 k-points) on 16 vCPUs (AMD EPYC), summing to 72 s.", "Our DFT code, r²SCAN+SOC single point with band energies (32 atoms, 16 k-points, bands at 8 k-points): 40 s on 16 vCPUs (AMD EPYC).", "Together these used 44 vCPU-minutes."]}}